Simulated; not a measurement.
{"formula": "InGa3O6", "space_group": "Cm", "property": "band gap's change with temperature", "method": {"name": "the non-adiabatic theory of Allen, Heine and Cardona, with r²SCAN's electrons and harmonic phonons from displaced atoms in a supercell, and a learned potential's thermal expansion", "program": "VASP 6.6.1, with our DFT code for the Born charges, the electronic permittivity and the expansion's effect on the gap; UPET 0.3.1 for the learned potentials; phonopy 4.13.0 to test the phonons; and our own scripts for the force constants, the longest polar waves, Fröhlich's estimate and the expansion", "known_error": "In our tests on tetrahedral group IV, III–V and II–VI semiconductors, 12 slopes near 300 K were typically 12% off measurement, mostly too gentle, and 15 zero-point shifts 40% off (most against the values in Miglio et al., arXiv:2011.12765), mostly too large in size, but other crystals may err far more: in LiH the method missed nearly all of the gap's measured fall from 0 to 300 K."}, "notes": ["Each shift, and each change of the cell, is from the static crystal, whose atoms are at rest. A band edge's shift is positive upward in energy. The edges' wave vectors are the ground state's, and a real or warm crystal may order its valleys otherwise. Excitons, spin–orbit coupling and the phonons' anharmonicity are left out.", "The thermal expansion is by the quasi-harmonic approximation to first order, in the learned potential PET-OMAD, on a structure that the potential relaxed and DFT didn't. Its strains are put on the cell that is given, and DFT gives their effect on the gap.", "Such potentials' expansions are typically 10 to 20% off measurement, and sometimes far more, and they often err on which axis expands more.", "The phonons were calculated in one supercell, of 120 atoms and with one wave vector for its electrons, and interpolated to a mesh of 24×24×12, with a correction for longer polar waves.", "A broadening of the levels by 20 meV leaves the polar phonons' part of the slope unsure by about 20%, and usually too steep.", "The interpolation has the atoms' dipoles but not their quadrupoles, which overstates the piezoelectric coupling to sound, and can steepen the gap's fall by a few hundredths of a meV/K.", "Fröhlich's binding, αħω, is what the field of the polar phonons alone would give a carrier at its band edge, and is only for comparison. Its mass is the square of the mean of √m over directions and over the edge's bands, a polar phonon's energy from the edge.", "A band edge's k is in the reciprocal vectors of the cell that is given.", "The gap at 300 K is the ground state's gap plus the shift, so it has that gap's error.", "The remaining notes are on the crystal's structure and ground state.", "The gap of an oxide of Zn, Cd, In or tetravalent Sn in r²SCAN is often half the real one."], "caution": "The crystal's structure or ground state is in some doubt; see the notes after the results.", "structure": {"cell": {"a": 11.506, "b": 3.174, "c": 6.763, "beta": 109.02}, "sites": [["In", "2a", 0, 0, 0], ["Ga", "2a", 0.2506, 0, 0.656], ["Ga", "2a", 0.4943, 0, 0.5226], ["Ga", "2a", 0.7876, 0, 0.2452], ["O", "2a", 0.3602, 0, 0.9164], ["O", "2a", 0.3065, 0, 0.4133], ["O", "2a", 0.6669, 0, 0.5822], ["O", "2a", 0.6329, 0, 0.074], ["O", "2a", 0.9572, 0, 0.291], ["O", "2a", 0.9924, 0, 0.6826]], "relaxed_in": "r²SCAN", "starting_structure": "a calculated one from the Alexandria database"}, "values": {"slope_at_300_K_meV_per_K": -0.82, "zero_point_shift_meV": -446, "shift_at_300_K_meV": -596, "change_from_0_to_300_K_meV": -150, "band_gap_at_300_K_in_r²SCAN_eV": 1.75, "by_vibrations_at_a_fixed_lattice": {"slope_at_300_K_meV_per_K": -0.74, "zero_point_shift_meV": -425, "shift_at_300_K_meV": -560}, "by_thermal_expansion": {"slope_at_300_K_meV_per_K": -0.08, "zero_point_shift_meV": -21, "shift_at_300_K_meV": -36}, "valence_edge_at_a_fixed_lattice": {"at": "the zone-boundary point k = (0.5, 0.5, −0.5)", "slope_at_300_K_meV_per_K": 0.46, "zero_point_shift_meV": 295, "shift_at_300_K_meV": 380}, "conduction_edge_at_a_fixed_lattice": {"at": "Γ", "slope_at_300_K_meV_per_K": -0.28, "zero_point_shift_meV": -130, "shift_at_300_K_meV": -180}, "frohlich_coupling": {"hole": 5.4, "electron": 1.5}, "frohlich_binding_meV": {"hole": 310, "electron": 83}, "frohlich_mass_m_e": {"hole": 3.5, "electron": 0.25}, "mean_electronic_permittivity": 3.9, "mean_static_permittivity": 13.4, "mean_polar_phonon_meV": 57, "mean_phonon_meV": 46, "rms_displacement_along_one_axis_pm": {"O": {"0 K": 5.5, "300 K": 8.5}, "Ga": {"0 K": 3.9, "300 K": 7.8}, "In": {"0 K": 3.3, "300 K": 6.8}}, "volume_change_in_a_learned_potential_percent": {"0 K": 0.5, "300 K": 0.7}, "axes_change_at_300_K_in_a_learned_potential_percent": {"a": 0.3, "b": 0.56, "c": -0.14}}, "measured": ["Measured on In0.5Ga1.5O3 (alloy, monoclinic beta-Ga2O3 type (dominant), C2/m): band gap 4.55 eV (film).", "Measured on (In0.25Ga0.75)2O3 (alloy): band gap 4.55 eV (film)."], "ground_state": {"method": "r²SCAN", "program": "our DFT code", "energy_above_hull_meV_per_atom": 96, "band_gap_eV": 2.34, "magnetic_order": "none"}, "notes_on_the_results": {"notes": ["Relaxed again for the vibrations, in the same cell, the atoms move by up to 0.04 Å.", "A second learned potential, PET-MAD, gives its own expansion, likewise of a structure that it relaxed, which moves the gap by −22 meV at 0 K and −25 meV at 300 K, with a slope of −0.030 meV/K.", "Halving that mesh moves the shifts at 0 and 300 K by 31 and 15 meV, and the slope by 0.05 meV/K.", "In VASP's runs for the vibrations, the gap between the wave vectors of the ground state's edges is 2.29 eV before any shift.", "The remaining notes are on the crystal's structure and ground state.", "The crystal's relaxation moved far from the starting structure."]}, "run_times": {"this_property": ["Our DFT code, r²SCAN single point, 8 runs (10 atoms): from 6 s (135 k-points) to 23 s (392 k-points) on 4 vCPUs (AMD EPYC), summing to 2.4 min.", "Our DFT code, r²SCAN DFPT permittivity and Born charges with their ground state (10 atoms, 135 k-points, further k-points of its own for the field's response): 26 s on 16 vCPUs (AMD EPYC).", "The learned potential PET-OMAD, relaxation, and quasi-harmonic phonons in supercells (10-atom unit cell): 6.0 min on 4 vCPUs (AMD EPYC).", "Our DFT code, r²SCAN single point with band energies, 9 runs (10 atoms): from 9 s (96 k-points, bands at 15 k-points) to 14 s (80 k-points, bands at 65 k-points) on 4 vCPUs (AMD EPYC), summing to 1.8 min.", "The learned potential PET-MAD, relaxation, and quasi-harmonic phonons in supercells (10-atom unit cell): 6.3 min on 4 vCPUs (AMD EPYC)."]}}